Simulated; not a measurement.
{"formula": "TiMoGe4", "space_group": "Cmmm", "property": "plasma frequency and Fermi velocity", "method": {"name": "r²SCAN", "program": "The DFT code and BoltzTraP2 26.3.1", "known_error": "In our tests on 28 metals, its plasma frequencies missed the measured ones by 13% in the median and were mostly too high, most of all in the magnets Fe and FeSn, at 1.7 and 2.6 times the measured."}, "notes": ["BoltzTraP2 interpolated the bands from 374 irreducible k-points. The sums over the Fermi surface are at 300 K, without spin–orbit coupling. The plasma frequency is Drude's, unscreened. All electrons are taken to have one mean free path λ, which isn't calculated. Correlations that make electrons heavier are left out."], "structure": {"cell": {"a": 4.732, "b": 8.318, "c": 4.701}, "sites": [["Ti", "2a", 0, 0, 0], ["Mo", "2c", 0.5, 0, 0.5], ["Ge", "4i", 0, 0.3353, 0], ["Ge", "4j", 0, 0.1615, 0.5]], "relaxed_in": "r²SCAN", "starting_structure": "a calculated one from the Alexandria database"}, "values": {"plasma_frequency_eV": 4.69, "rms_fermi_velocity_1e5_m_per_s": 5.93, "resistivity_times_mean_free_path_1e-16_ohm_m2": 14.0, "lowest_plasma_frequency_eV": 4.18, "highest_plasma_frequency_eV": 5.14, "resistivity_times_mean_free_path_along_best_axis_1e-16_ohm_m2": 11.9, "resistivity_times_mean_free_path_along_worst_axis_1e-16_ohm_m2": 16.4}, "ground_state": {"method": "r²SCAN", "program": "dft", "energy_above_hull_meV_per_atom": 123, "magnetic_order": "none"}, "notes_on_the_results": {"notes": ["The plasma frequency is 5.14 eV along a, 4.71 along c and 4.18 along b, with a root mean square of 4.69. On their own k-mesh, these sums have 0.37 states per eV and atom at the Fermi level.", "The resistivity times λ is 11.9 × 10⁻¹⁶ Ω m² along a, 14.6 along c and 16.4 along b, with a harmonic mean of 14.0."]}, "run_times": {"this_property": ["r²SCAN single point with band energies, 2 runs (6 atoms, 560 k-points): 17 s (bands at 155 k-points) and 27 s (bands at 320 k-points) on 4 vCPUs (Intel Xeon).", "r²SCAN single point with band energies (6 atoms, 560 k-points, bands at 374 k-points): 6 s on 16 vCPUs (AMD EPYC).", "BoltzTraP2, band interpolation and Boltzmann transport, 2 runs (6 atoms): 5 s (4 bands, 155 irreducible k-points) and 6 s (5 bands, 374 irreducible k-points) on 4 vCPUs (AMD EPYC).", "Together these used 5.3 vCPU-minutes."]}}